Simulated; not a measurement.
{"formula": "Mg3Al2Si3O12", "space_group": "Ia-3d", "property": "an insulator's band gap by Slater's half-occupation idea, a semilocal stand-in for GW", "method": {"name": "the DFT-1/2 method, starting from the crystal as relaxed in r²SCAN", "program": "VASP 6.6.1; Quantum ESPRESSO 7.5 for the free atoms' tabulated potentials", "run_in": "PBEsol-1/2", "in_general": "Ferreira, Marques and Teles's method (2008) adds to PBEsol the change in an atom's potential on losing half an electron, cut off to give the widest gap. It is self-consistent, without spin–orbit coupling. Against Tran and Blaha's measured gaps (2017), ours average 0.3 eV too wide for 32 semiconductors (at worst 1.0), and too narrow for five wide-gap oxides (0.5), seven wide-gap halides (1.0), and copper(I) oxide and halides (0.9). Quantum ESPRESSO's atomic code gives that change in the potential, and VASP the levels. Our own scripts trim the change, add it to the PAW data, choose the shells and radii, and find the band edges.", "caveats": ["Its base functional and its rule for d shells were kept here partly because the alternatives overshot measured gaps further, and this crystal may have been among those compared."]}, "structure": {"cell": {"a": 11.449}, "sites": [["Mg", "24c", 0.125, 0, 0.25], ["Al", "16a", 0, 0, 0], ["Si", "24d", 0.375, 0, 0.25], ["O", "96h", 0.033, 0.5506, 0.3467]], "relaxed_in": "r²SCAN", "starting_structure": "a measured one from the Crystallography Open Database"}, "values": {"band_gap_in_PBEsol-1/2_in_eV": 7.74, "excess_of_the_least_direct_gap_over_the_band_gap_in_PBEsol-1/2_in_eV": 0.08}, "notes_on_the_results": {"notes": ["Band gap in PBEsol-1/2, by VASP, on the structure that r²SCAN gave: 7.74 eV, indirect, from H to Γ. The least direct gap is 7.82 eV, at Γ.", "In plain PBEsol, the valence top's projection on the atoms' orbitals is 99% O p. Half an electron was taken from O 2p.", "The radius was scanned on a coarser k-mesh, where plain PBEsol gives a gap of 5.13 eV. With O 2p's potential cut off at 1.24, 1.45 and 1.70 Å, the gap is 7.59, 7.71 and 7.12 eV, so 1.38 Å was taken, at the peak of a curve through those.", "With the correction, the projection is 100% O p at the valence top, and 52% O s, 19% Mg s and 18% Si s at the conduction bottom. Only 47% of the bottom projects on the atoms' orbitals, so much of it lies outside their spheres, which those shares don't show.", "Band gap in r²SCAN itself, by our DFT code in the ground state: 6.04 eV, indirect, from H to Γ."]}, "run_times": {"this_calculation": ["VASP, PBEsol-1/2 ground state and band-edge search, with the coarser runs that choose the correction (80 atoms, 3×3×3 k-mesh): 68 min on 16 vCPUs (AMD EPYC)."]}}